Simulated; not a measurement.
{"formula": "Ca2VO4", "space_group": "Pbam", "property": "electric field gradients and quadrupole couplings", "method": {"name": "r²SCAN+U (U = 1 eV on V)", "program": "dft", "known_error": "In our tests on 74 crystals, none a known magnet or with a U, 83 quadrupole couplings lay typically 10% from the measured ones, but small ones can be far off, and in four salts with nearly degenerate d orbitals Fe's Mössbauer splittings were mostly 1.6 to 3 times too large."}, "notes": ["The gradients are for atoms at rest. Vzz is the tensor's principal value of largest size. A coupling is the size of eQVzz/h, for the isotope's tabulated quadrupole moment Q (Stone, IAEA, INDC(NDS)-0833, 2021). A site's number counts its element's sites in the structure's order.", "The gradients are those of the magnetic state, whose order, uneven filling of the orbitals or slight distortion can give a site a gradient or an asymmetry that the structure's symmetry forbids. Where it makes a site's atoms differ, the largest is given. An NQR line leaves out the hyperfine field of that order, which would split it.", "The remaining notes are on the crystal's structure and ground state.", "r²SCAN+U can choose the wrong magnetic order, or give one to a crystal that really has none.", "A U can give moments to a compound with one d electron that really has none, as it does the metal SrVO₃, and VO₂, whose ions really pair."], "caution": "The crystal's structure or ground state is in some doubt; see the notes after the results.", "structure": {"cell": {"a": 5.657, "b": 9.229, "c": 3.188}, "sites": [["Ca", "4g", 0.0807, 0.3203, 0], ["V", "2b", 0, 0, 0.5], ["O", "4g", 0.2173, 0.0499, 0], ["O", "4h", 0.1223, 0.8149, 0.5]], "relaxed_in": "r²SCAN+U (U = 1 eV on V)", "starting_structure": "a calculated one from the Open Quantum Materials Database"}, "values": {"sites": {"Ca": {"Vzz_1e21_V_per_m2": -3.17, "asymmetry": 0.14, "isotope": "43Ca", "quadrupole_coupling_size_MHz": 3.13, "highest_NQR_line_MHz": 0.669}, "V": {"Vzz_1e21_V_per_m2": 1.99, "asymmetry": 0.52, "Vzz_axis": "at 87° to its shortest bond (to O)", "isotope": "51V", "quadrupole_coupling_size_MHz": 2.5, "highest_NQR_line_MHz": 0.52}, "O1": {"Vzz_1e21_V_per_m2": 3.25, "asymmetry": 0.6, "isotope": "17O", "quadrupole_coupling_size_MHz": 2.01, "highest_NQR_line_MHz": 0.569}, "O2": {"Vzz_1e21_V_per_m2": 0.92, "asymmetry": 0.6, "isotope": "17O", "quadrupole_coupling_size_MHz": 0.569, "highest_NQR_line_MHz": 0.161}}}, "ground_state": {"method": "r²SCAN+U", "program": "dft", "energy_above_hull_meV_per_atom": 24, "magnetic_order": "ferromagnetic", "kind_of_order_is_decided_in_this_method": false}, "notes_on_the_results": {"notes": ["By Löwdin's projections, V's d orbitals hold 3.13 electrons, and dxy + dx²−y² − (dxz + dyz)/2 − dz² is −0.32, with z along the axis of Vzz. These counts move charge from anions to cations, so they compare only between sites with like neighbours, and to about 0.03 electron. A positive imbalance makes Vzz more positive, but uneven p orbitals, which aren't counted, often outweigh it.", "The remaining notes are on the crystal's structure and ground state.", "Another structure of this formula, one built by analogy with a form of Ca₂MnO₄, in space group I4_1/acd, lies 12 meV per atom below the crystal.", "The magnetic order is undecided, since the lowest states are too close to rank with confidence.", "The electrons with a U may settle in several states, and this is the lowest that a search found in this cell."]}, "run_times": {"this_property": ["r²SCAN+U single point with electric field gradients (14 atoms, 240 k-points, spin-polarised): 10 s on 16 vCPUs (AMD EPYC).", "r²SCAN+U single point (14 atoms, 240 k-points, spin-polarised): 18 s on 16 vCPUs (AMD EPYC).", "Together these used 7.5 vCPU-minutes."]}}